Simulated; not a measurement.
{"formula": "Ba5Sb", "space_group": "P4/mmm", "property": "relaxed structure and formation energy", "method": {"name": "r²SCAN", "program": "dft", "known_error": "On alloys and other crystals with few anions or none in our tests, it missed measured formation enthalpies by 0.05 eV per atom and volumes by 1.5% on average. Its competing phases and elements may have used any of our builds. Put on one zero, their energies agreed within 0.13 meV per atom in nine of ten, but about one magnetic run in fifty ended in another state."}, "notes": ["A learned potential took the relaxation's first steps, and DFT finished it. No distortion of lower symmetry was looked for, except any that an order of spins or orbitals brings, so the crystal may be unstable against one.", "The states at the Fermi level are averaged over about 0.1 eV.", "A label such as Ba1 counts that element's sites, in the structure's order.", "Our list of phases has no other structure of this formula, so none was compared."], "structure": {"cell": {"a": 4.376, "c": 18.459}, "sites": [["Ba", "1a", 0, 0, 0], ["Ba", "2g", 0, 0, 0.4038], ["Ba", "2h", 0.5, 0.5, 0.1933], ["Sb", "1d", 0.5, 0.5, 0.5]], "relaxed_in": "r²SCAN", "before_relaxation": {"source": "a calculated one from the Alexandria database", "space_group": "P4/mmm", "cell": {"a": 4.424, "c": 17.045}, "sites": [["Ba", "1a", 0, 0, 0], ["Ba", "2g", 0, 0, 0.3952], ["Ba", "2h", 0.5, 0.5, 0.1891], ["Sb", "1d", 0.5, 0.5, 0.5]]}}, "values": {"formation_energy_eV_per_atom": null, "energy_above_hull_meV_per_atom": null, "cohesive_energy_eV_per_atom": 2.59, "band_gap_eV": 0.0, "states_at_fermi_level_per_eV_per_atom": 0.51, "unenhanced_sommerfeld_coefficient_mJ_per_K2_per_mol_of_atoms": 1.21, "density_g_per_cm3": 3.8, "volume_Å3_per_atom": 58.9, "magnetic_order": "antiferromagnetic", "kind_of_order_is_decided_in_this_method": true, "net_moment_μB_per_formula_unit": 0.0, "formation_energy_with_spin_orbit_eV_per_atom": null, "band_gap_with_spin_orbit_eV": 0.0, "states_at_fermi_level_with_spin_orbit_per_eV_per_atom": 0.51, "dimensions_of_bonding": 3, "is_polar": false, "nearest_neighbours_Å": {"Ba–Ba": 3.55, "Ba–Sb": 3.57}, "neighbours": {"Ba1": "12 Ba (4 at 4.38 and 8 at 4.72 Å) [cuboctahedron]", "Ba2": "9 Ba (1 at 3.55, 4 at 4.38 and 4 at 4.97 Å) and 4 Sb at 3.57 Å", "Ba3": "12 Ba (4 at 4.38, 4 at 4.72 and 4 at 4.97 Å)", "Sb": "8 Ba at 3.57 Å [cube]"}, "lowest_mixture_of_other_formulas": [{"formula": "Ba", "share_of_atoms": 0.556}, {"formula": "Ba5Sb3", "space_group": "P6_3/mcm", "share_of_atoms": 0.444, "formation_energy_eV_per_atom": -1.255, "structure_is_from": "the Materials Project"}], "energy_above_that_mixture_meV_per_atom": null}, "notes_on_the_results": {"notes": ["The values with spin–orbit coupling rest on a further run, with no atom moved and the spins started along c. All the others leave it out. The coupling's change in the states at the Fermi level is only rough, above all near a band's edge, since its tetrahedra aren't corrected for the bands' curvature.", "The hull is built from a list of measured and predicted phases of these elements, in the same method. Most of those were relaxed by a learned potential and then loosely by DFT, which in a few left the potential's cell as it was. Unlike the crystal, the competing phases and elements weren't searched for opposed orders of spins that no one atom holds, which could lower some of them.", "The formation energy is relative to bcc Ba and rhombohedral Sb. The magnetic state that is counted for Ba may not be the lowest in this method, and a lower one would raise the formation energy.", "Each spin is spread over several atoms or lies between them. The spin density's absolute value adds up to 2.60 μB per formula unit, and the moments within atomic spheres, without their signs, to 0.33. The state that counts as parallel spins has a net moment of 1.05 μB per formula unit, though part of that state's own spin density is opposed, so that its absolute value adds up to 2.62. DFT often gives a metal weak moments that the real one lacks, so this one's may not be real."]}, "run_times": {"relaxation_and_ground_state": ["The learned potential PET-MAD, first guess at the structure, which DFT may not use (6 atoms): 8 s on 4 vCPUs (AMD EPYC).", "r²SCAN single point, 11 runs: from 16 s (6 atoms, 98 k-points, light settings) to 1.8 min (12 atoms, 50 k-points, spin-polarised, light settings) on 4 vCPUs (Intel Xeon), summing to 9.1 min.", "r²SCAN relaxation, 4 runs (6 atoms): from 5 s (256 k-points, 3 steps) to 51 s (144 k-points, spin-polarised, 6 steps) on 16 vCPUs, summing to 1.9 min.", "r²SCAN relaxation (6 atoms, 100 k-points, 6 steps): 25 s on 4 vCPUs (Intel Xeon).", "r²SCAN single point, 19 runs (spin-polarised): from 10 s (12 atoms, 18 k-points, light settings) to 1.9 min (12 atoms, 128 k-points) on 4 vCPUs (Intel Xeon), summing to 12 min.", "r²SCAN relaxation (12 atoms, 128 k-points, spin-polarised, 3 steps): 95 s on 4 vCPUs (Intel Xeon).", "r²SCAN single point with band energies (12 atoms, 128 k-points, bands at 62 k-points, spin-polarised): 2.4 min on 4 vCPUs (Intel Xeon).", "r²SCAN single point with density of states (12 atoms, 49 k-points, 392-point k-mesh for the density of states, spin-polarised): 5.3 min on 4 vCPUs (Intel Xeon).", "r²SCAN+SOC single point with density of states, 2 runs (12 atoms, 49 k-points, 392-point k-mesh for the density of states): 12 to 15 min each on 16 vCPUs (Intel Xeon).", "Together these used 9.8 vCPU-hours."]}}